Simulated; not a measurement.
{"formula": "Cu6CoSnS8", "space_group": "F-43m", "property": "Mössbauer parameters", "of": {"nucleus": "119Sn"}, "method": {"name": "r²SCAN", "program": "dft", "known_error": "In our tests its isomer shifts missed 27 measured ones by 0.12 mm/s on average, and its splittings were typically a quarter off, and too large for tin(II)."}, "notes": ["The parameters are for atoms at rest. Velocities are for the γ ray of 23.87 keV.", "The hyperfine field rests on the calculated magnetic order, leaves out its orbital and dipolar parts, and isn't given as a value. At Sb in Pd₂MnSb it was 15% too large (Phys. Rev. C 13, OSTI 7362589).", "The isomer shift is against CaSnO₃ or SnO₂, from the density at the nucleus by a straight line that is fitted to the measured shifts of 27 sites. How well it ranks similar crystals hasn't been tested.", "The values leave out spin–orbit coupling.", "The remaining notes are on the crystal's structure and ground state.", "Without a U, r²SCAN can turn an insulating sulfide or selenide with moments into a metal, as r²SCAN did GaV₄S₈ in our tests, though most such metals had no gap in HSE06 either.", "r²SCAN can give a metal moments that are too large, or that the real one lacks, and can choose the wrong order."], "structure": {"cell": {"a": 10.523}, "sites": [["Cu", "24f", 0.2425, 0, 0], ["Co", "4c", 0.25, 0.25, 0.25], ["Sn", "4d", 0.75, 0.75, 0.75], ["S", "16e", 0.1277, 0.1277, 0.1277], ["S", "16e", 0.6178, 0.6178, 0.6178]], "relaxed_in": "r²SCAN", "starting_structure": "a calculated one, made by putting other elements into a structure from the Materials Project or the Crystallography Open Database and relaxing it with the learned potential PET-OMat"}, "values": {"sites": {"Sn": {"isomer_shift_mm_per_s": 1.55, "quadrupole_splitting_mm_per_s": 0, "contact_hyperfine_field_T": null}}}, "ground_state": {"method": "r²SCAN", "program": "dft", "energy_above_hull_meV_per_atom": 29, "magnetic_order": "ferromagnetic"}, "notes_on_the_results": {"notes": ["At Sn the calculation gives a contact hyperfine field of +1.2 T, counted as positive along the crystal's net spin moment.", "By Löwdin's projections, Sn's valence shell holds 1.21 s and 1.99 p electrons. These counts move charge from anions to cations, so they compare only between sites with like neighbours, and to about 0.03 electron. In a few test crystals an s electron was worth about +3.6 mm/s of shift, and a p electron −0.4."]}, "run_times": {"this_property": ["r²SCAN single point with electric field gradients, 2 runs (16 atoms, spin-polarised): 40 s (7×7×7 k-mesh) and 60 s (9×9×9 k-mesh) on 16 vCPUs (AMD EPYC).", "r²SCAN single point (16 atoms, 1,024 k-points, spin-polarised): 92 s on 16 vCPUs (AMD EPYC).", "Together these used 51 vCPU-minutes."]}}